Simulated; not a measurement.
{"formula": "Ti3Zn2", "space_group": "I4/mmm", "property": "electric field gradients and quadrupole couplings", "method": {"name": "r²SCAN", "program": "dft", "known_error": "In our tests on 74 crystals, none a known magnet or with a U, 83 quadrupole couplings lay typically 10% from the measured ones, but small ones can be far off, and in four salts with nearly degenerate d orbitals Fe's Mössbauer splittings were mostly 1.6 to 3 times too large."}, "notes": ["The gradients are for atoms at rest. Vzz is the tensor's principal value of largest size. A coupling is the size of eQVzz/h, for the isotope's tabulated quadrupole moment Q (Stone, IAEA, INDC(NDS)-0833, 2021). A site's number counts its element's sites in the structure's order.", "The gradients are those of the magnetic state, whose order, uneven filling of the orbitals or slight distortion can give a site a gradient or an asymmetry that the structure's symmetry forbids. Where it makes a site's atoms differ, the largest is given. An NQR line leaves out the hyperfine field of that order, which would split it.", "The remaining notes are on the crystal's structure and ground state.", "r²SCAN can give a metal moments that are too large, or that the real one lacks, and can choose the wrong order."], "caution": "Some of these results are doubtful; see the notes after them.", "structure": {"cell": {"a": 2.869, "c": 19.162}, "sites": [["Ti", "2a", 0, 0, 0], ["Ti", "4e", 0, 0, 0.1984], ["Zn", "4e", 0, 0, 0.4019]], "relaxed_in": "r²SCAN", "starting_structure": "a calculated one from the Open Quantum Materials Database"}, "values": {"sites": {"Ti1": {"Vzz_1e21_V_per_m2": 1.68, "asymmetry": 0.0, "isotope": "49Ti", "quadrupole_coupling_size_MHz": 10.0, "highest_NQR_line_MHz": 2.14}, "Ti2": {"Vzz_1e21_V_per_m2": 0.48, "asymmetry": 0.0, "isotope": "49Ti", "quadrupole_coupling_size_MHz": 2.89, "highest_NQR_line_MHz": 0.618}, "Zn": {"Vzz_1e21_V_per_m2": -3.29, "asymmetry": 0.0, "Vzz_axis": "along c", "isotope": "67Zn", "quadrupole_coupling_size_MHz": 9.69, "highest_NQR_line_MHz": 2.91}}}, "ground_state": {"method": "r²SCAN", "program": "dft", "energy_above_hull_meV_per_atom": 3, "magnetic_order": "ferromagnetic", "kind_of_order_is_decided_in_this_method": false}, "notes_on_the_results": {"notes": ["At Ti1 and Ti2, a coarser mesh of k-points may change the gradient by up to a quarter, or by 0.04 × 10²¹ V/m² where it is small.", "The remaining notes are on the crystal's structure and ground state.", "The magnetic order is undecided, since the lowest states are too close to rank with confidence."]}, "run_times": {"this_property": ["r²SCAN single point with electric field gradients (5 atoms, 5,400 k-points, spin-polarised): 30 s on 16 vCPUs (AMD EPYC).", "r²SCAN single point with electric field gradients (5 atoms, 2,592 k-points, spin-polarised): 69 s on 4 vCPUs (AMD EPYC).", "Together these used 13 vCPU-minutes."]}}